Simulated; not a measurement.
{"formula": "Y2Cu3Al", "space_group": "P6_3/mmc", "property": "plasma frequency and Fermi velocity", "method": {"name": "r²SCAN", "program": "The DFT code and BoltzTraP2 26.3.1", "known_error": "In our tests on 28 metals, its plasma frequencies missed the measured ones by 13% in the median and were mostly too high, most of all in the magnets Fe and FeSn, at 1.7 and 2.6 times the measured."}, "notes": ["BoltzTraP2 interpolated the bands from 1368 irreducible k-points. The sums over the Fermi surface are at 300 K, without spin–orbit coupling. The plasma frequency is Drude's, unscreened. All electrons are taken to have one mean free path λ, which isn't calculated. Correlations that make electrons heavier are left out."], "values": {"plasma_frequency_eV": 3.92, "rms_fermi_velocity_1e5_m_per_s": 4.62, "resistivity_times_mean_free_path_1e-16_ohm_m2": 15.6, "lowest_plasma_frequency_eV": 3.82, "highest_plasma_frequency_eV": 3.96, "resistivity_times_mean_free_path_along_best_axis_1e-16_ohm_m2": 15.5, "resistivity_times_mean_free_path_along_worst_axis_1e-16_ohm_m2": 15.9}, "structure": {"cell": {"a": 5.397, "c": 8.334}, "sites": [["Y", "4f", "1/3", "2/3", 0.0516], ["Cu", "6h", 0.8344, 0.6688, 0.25], ["Al", "2a", 0, 0, 0]], "relaxed_in": "r²SCAN", "starting_structure": "a calculated one from the Alexandria database"}, "ground_state": {"method": "r²SCAN", "program": "dft", "energy_above_hull_meV_per_atom": 40, "magnetic_order": "none"}, "notes_on_the_results": {"notes": ["The plasma frequency is 3.96 eV in the ab plane and 3.82 along c, with a root mean square of 3.92. On their own k-mesh, these sums have 0.48 states per eV and atom at the Fermi level.", "The resistivity times λ is 15.5 × 10⁻¹⁶ Ω m² in the ab plane and 15.9 along c, with a harmonic mean of 15.6."]}, "run_times": {"this_property": ["r²SCAN single point with band energies (12 atoms, 320 k-points, bands at 48 k-points): 31 s on 4 vCPUs (Intel Xeon).", "r²SCAN single point with band energies, 9 runs (12 atoms, 320 k-points): from 7 s (bands at 95 k-points) to 22 s (bands at 320 k-points) on 16 vCPUs, summing to 2.4 min.", "BoltzTraP2, band interpolation and Boltzmann transport, 5 runs (12 atoms, 9 bands): from 4 s (48 irreducible k-points) to 22 s (1,368 irreducible k-points) on 4 vCPUs (AMD EPYC), summing to 44 s.", "Together these used 44 vCPU-minutes."]}}